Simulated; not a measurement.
{"material": "amorphous Dy₀.₉Hf₀.₁O₁.₅₅ on GaP", "family": "amorphous insulators on silicon, germanium and other cubic channels", "design": {"channel": "GaP", "host": "Dy", "guest": "Hf", "share": 0.1, "nitrogen": 0}, "what": "one periodic stack of partly crystallised Dy₀.₉Hf₀.₁O₁.₅₅ and GaP(001), with two interfaces", "formula": "Dy40Ga48Hf4O80P40", "method": "A stack is periodic, with two abrupt interfaces on GaP(001), and has no native oxide, interlayer, hydrogen or fixed charge. Both of the channel's faces end in Ga. The insulator has just enough extra anions to take the electrons of the faces' cut bonds. The insulator was melted and quenched between the faces by the learned potential PET-MAD, with every mass set to 25 u, under restraints that keep the channel whole, its back bonds free of anions, the anions apart and the film unpolarised. Then r²SCAN relaxed it for up to about eight steps at one k-point, with the channel's inner planes held, and lined up the two sides by the potentials at their atoms. The insulator's edges are medians over 6 cells of the glass alone, which PET-MAD quenched and r²SCAN relaxed. They are from PBE0 with 1/ε∞ of exact exchange, in one snapshot of PET-MAD's zero-point and 300 K vibrations. The channel's edges are HSE06's at r²SCAN's lattice, with the valence edge raised as spin–orbit coupling raises r²SCAN's. The code is our DFT code, but for the channel's lattice and spin–orbit shift and the glass's ε∞, which are VASP's.", "check_against_measurements": {"summary": "This method failed its check, against internal photoemission from one group on 12 channels and photoemission from seven groups on silicon. Between channels, a change in the insulator's conduction edge over the channel's valence edge was 0.68 eV off (root mean square), where 0.5 was allowed and predicting no change gives 0.70. A change of insulator was 0.69 eV off for electrons, against 0.64, and 0.87 for holes, against 0.92. Without silica, both were about twice as far off as predicting no change. Against internal photoemission, the conduction edges of insulators other than silica lay 0.5 eV too low on silicon, on average, and 0.5 eV too high on germanium. Barriers for holes were 0.7 eV too high on average, and Al₂O₃'s and HfO₂'s on silicon 0.9 to 2.3 eV too high. Nine of the alloy channels weren't compared, SiGe among them. The channel's gap, which the barrier for electrons subtracts, is unchecked, as are the density, the permittivity and the bonds.", "properties": {}}, "known_limit": "Where our DFT code holds a lanthanide's 4f shell in the core, it uses pslibrary's PAW files with an added f projector. That projector was set by agreement with VASP, so a repeat in VASP isn't wholly independent.", "caveats": ["The potential feels no long-range field, and it sets where the ions near the interface end up, and so the interface's dipole. Melting eight pairs again in r²SCAN moved their mean barriers by up to 0.7 eV, and the standard errors leave that out.", "A stack has a gap if r²SCAN gives it over 0.3 eV at its one k-point. The others are averaged in, and the mean is unsound if they are the majority.", "The learned potential treated Dy as Y. DFT has Dy with its 4f shell in the core, so the edges leave out any 4f levels.", "By our own rule, a cell is partly crystallised if its cations' strongest Bragg peak is over half a perfect crystal's. Glassy ones have 0.15 to 0.4 of it, and some lie between.", "The hybrid's gaps of these glasses can miss those of real films by about 2 eV either way. Silica's is 9.9 eV against a measured 8.9 (Afanas'ev and Stesmans, 2000)."], "this_stack": {"electron_barrier_ev": 0.988, "hole_barrier_ev": 2.305, "r2scan_gap_at_one_k_point_ev": 2.077}, "mean_of_all_stacks": {"electron_barrier_ev": 1.141, "hole_barrier_ev": 2.152, "percent_with_a_gap": 100.0}, "partly_crystallised": true, "strongest_bragg_peak_of_the_cations": 0.536, "mean_atom_of_the_channel_faces": {"bonds_to_insulator_anions": 2.0, "bonds_to_insulator_cations": 0.0, "bonds_along_the_face": 0.0, "share_with_under_four_bonds": 0.0}, "largest_force_left_ev_angstrom": 0.251, "quench_ps": 13.8, "structure_from_learned_potential": {"lattice_angstrom": [[10.9, 0.0, 0.0], [0.0, 10.9, 0.0], [0.0, 0.0, 30.6]], "sites_fractional": [["Ga", 0.966, 0.9766, 0.4526], ["Ga", 0.276, 0.2754, 0.4423], ["Ga", 0.9909, 0.4768, 0.4351], ["Ga", 0.1932, 0.7008, 0.4453], ["Ga", 0.5503, 0.0357, 0.4499], ["Ga", 0.7661, 0.2703, 0.4425], ["Ga", 0.4835, 0.5043, 0.4376], ["Ga", 0.7735, 0.7316, 0.4483], ["P", 0.13, 0.3634, 0.3963], ["P", 0.3881, 0.1242, 0.4047], ["P", 0.1108, 0.8705, 0.4057], ["P", 0.3557, 0.6298, 0.3981], ["P", 0.6252, 0.3817, 0.3999], ["P", 0.8769, 0.1221, 0.4033], ["P", 0.6303, 0.867, 0.4071], ["P", 0.8767, 0.6189, 0.3959], ["Ga", 0.9977, 0.2414, 0.3554], ["Ga", 0.2498, 0.997, 0.36], ["Ga", 0.9999, 0.7523, 0.355], ["Ga", 0.2468, 0.4976, 0.3534], ["Ga", 0.5017, 0.2507, 0.3564], ["Ga", 0.7485, 0.9964, 0.3583], ["Ga", 0.4978, 0.7549, 0.3581], ["Ga", 0.7468, 0.4994, 0.354], ["P", 0.125, 0.125, 0.3117], ["P", 0.375, 0.375, 0.3117], ["P", 0.125, 0.625, 0.3117], ["P", 0.375, 0.875, 0.3117], ["P", 0.625, 0.125, 0.3117], ["P", 0.875, 0.375, 0.3117], ["P", 0.625, 0.625, 0.3117], ["P", 0.875, 0.875, 0.3117], ["Ga", 0.0, 0.0, 0.2672], ["Ga", 0.25, 0.25, 0.2672], ["Ga", 0.0, 0.5, 0.2672], ["Ga", 0.25, 0.75, 0.2672], ["Ga", 0.5, 0.0, 0.2672], ["Ga", 0.75, 0.25, 0.2672], ["Ga", 0.5, 0.5, 0.2672], ["Ga", 0.75, 0.75, 0.2672], ["P", 0.125, 0.375, 0.2226], ["P", 0.375, 0.125, 0.2226], ["P", 0.125, 0.875, 0.2226], ["P", 0.375, 0.625, 0.2226], ["P", 0.625, 0.375, 0.2226], ["P", 0.875, 0.125, 0.2226], ["P", 0.625, 0.875, 0.2226], ["P", 0.875, 0.625, 0.2226], ["Ga", 0.0, 0.25, 0.1781], ["Ga", 0.25, 0.0, 0.1781], ["Ga", 0.0, 0.75, 0.1781], ["Ga", 0.25, 0.5, 0.1781], ["Ga", 0.5, 0.25, 0.1781], ["Ga", 0.75, 0.0, 0.1781], ["Ga", 0.5, 0.75, 0.1781], ["Ga", 0.75, 0.5, 0.1781], ["P", 0.125, 0.125, 0.1336], ["P", 0.375, 0.375, 0.1336], ["P", 0.125, 0.625, 0.1336], ["P", 0.375, 0.875, 0.1336], ["P", 0.625, 0.125, 0.1336], ["P", 0.875, 0.375, 0.1336], ["P", 0.625, 0.625, 0.1336], ["P", 0.875, 0.875, 0.1336], ["Ga", 0.9953, 0.0047, 0.0852], ["Ga", 0.2484, 0.2518, 0.0881], ["Ga", 0.0009, 0.5017, 0.0868], ["Ga", 0.2505, 0.749, 0.0883], ["Ga", 0.5022, 0.9973, 0.0882], ["Ga", 0.7579, 0.24, 0.087], ["Ga", 0.5031, 0.4951, 0.0895], ["Ga", 0.7536, 0.7499, 0.0879], ["P", 0.1212, 0.3688, 0.0404], ["P", 0.381, 0.1332, 0.044], ["P", 0.1305, 0.8823, 0.043], ["P", 0.3724, 0.6108, 0.0447], ["P", 0.6314, 0.3697, 0.0459], ["P", 0.8693, 0.1174, 0.0327], ["P", 0.6247, 0.8678, 0.043], ["P", 0.8797, 0.6328, 0.0407], ["Ga", 0.9806, 0.2728, 0.9898], ["Ga", 0.2756, 0.9922, 0.0009], ["Ga", 0.0239, 0.7502, 0.9967], ["Ga", 0.237, 0.5059, 0.9972], ["Ga", 0.5247, 0.2384, 0.9991], ["Ga", 0.7082, 0.9966, 0.9873], ["Ga", 0.4867, 0.7429, 0.0026], ["Ga", 0.7625, 0.4852, 0.0028], ["O", 0.8755, 0.2527, 0.5649], ["O", 0.8923, 0.67, 0.6804], ["O", 0.334, 0.3128, 0.5764], ["Dy", 0.3259, 0.732, 0.8177], ["O", 0.9722, 0.344, 0.6644], ["Dy", 0.2635, 0.2463, 0.9263], ["O", 0.2782, 0.4696, 0.9375], ["O", 0.092, 0.4157, 0.5601], ["O", 0.0072, 0.8256, 0.8425], ["O", 0.9232, 0.0205, 0.8799], ["Dy", 0.0391, 0.7162, 0.6332], ["O", 0.7113, 0.9748, 0.7555], ["O", 0.4755, 0.015, 0.8628], ["O", 0.7054, 0.2021, 0.6365], ["O", 0.5457, 0.6152, 0.4771], ["Dy", 0.6838, 0.6656, 0.6451], ["O", 0.211, 0.5646, 0.8386], ["O", 0.3781, 0.398, 0.467], ["O", 0.9891, 0.7261, 0.5604], ["O", 0.1731, 0.1309, 0.8679], ["O", 0.3206, 0.1785, 0.6516], ["O", 0.3126, 0.2728, 0.7805], ["O", 0.265, 0.0379, 0.942], ["Dy", 0.3584, 0.437, 0.8207], ["O", 0.889, 0.3688, 0.8504], ["O", 0.6426, 0.3766, 0.878], ["O", 0.0759, 0.1529, 0.6126], ["Dy", 0.0104, 0.6394, 0.8137], ["Dy", 0.9881, 0.2036, 0.8683], ["Dy", 0.1857, 0.534, 0.7262], ["Dy", 0.3683, 0.1312, 0.5361], ["Dy", 0.1402, 0.8621, 0.5408], ["O", 0.6136, 0.7622, 0.558], ["Dy", 0.4906, 0.86, 0.714], ["O", 0.6542, 0.5042, 0.7785], ["Dy", 0.4918, 0.2895, 0.6251], ["O", 0.1304, 0.6276, 0.9794], ["O", 0.6166, 0.3644, 0.5669], ["Dy", 0.6229, 0.5496, 0.5421], ["Dy", 0.5679, 0.1982, 0.8949], ["O", 0.091, 0.5765, 0.4729], ["O", 0.1727, 0.7142, 0.765], ["O", 0.785, 0.6402, 0.5003], ["O", 0.2729, 0.7967, 0.8863], ["Hf", 0.329, 0.2016, 0.7195], ["Dy", 0.8897, 0.9679, 0.8081], ["Dy", 0.5326, 0.4798, 0.7162], ["Dy", 0.513, 0.5104, 0.9182], ["Dy", 0.8324, 0.5288, 0.7309], ["O", 0.0299, 0.0179, 0.5063], ["Dy", 0.4407, 0.8796, 0.9191], ["O", 0.3715, 0.5337, 0.7555], ["O", 0.2868, 0.8624, 0.6962], ["O", 0.4848, 0.6967, 0.9435], ["Dy", 0.5958, 0.9446, 0.6119], ["O", 0.7287, 0.6421, 0.8703], ["O", 0.4017, 0.5979, 0.5537], ["Dy", 0.3251, 0.1133, 0.8231], ["O", 0.0135, 0.4911, 0.7579], ["O", 0.1792, 0.569, 0.6531], ["O", 0.825, 0.6832, 0.7807], ["Dy", 0.6747, 0.1482, 0.71], ["O", 0.9601, 0.1541, 0.797], ["O", 0.7088, 0.4805, 0.6747], ["Dy", 0.8103, 0.3728, 0.6254], ["O", 0.8681, 0.0829, 0.696], ["O", 0.9861, 0.8965, 0.7489], ["O", 0.7702, 0.8532, 0.6345], ["Dy", 0.7356, 0.3282, 0.8113], ["Dy", 0.8918, 0.064, 0.6275], ["Dy", 0.1147, 0.9394, 0.894], ["O", 0.218, 0.7961, 0.6019], ["O", 0.395, 0.8804, 0.9868], ["Dy", 0.2102, 0.9993, 0.6401], ["O", 0.6128, 0.125, 0.9647], ["Dy", 0.6948, 0.1833, 0.548], ["O", 0.2345, 0.0248, 0.5644], ["O", 0.8837, 0.3804, 0.4703], ["O", 0.8707, 0.3887, 0.9691], ["Dy", 0.8226, 0.4822, 0.9041], ["O", 0.2184, 0.2405, 0.4976], ["O", 0.6794, 0.5357, 0.9543], ["O", 0.4689, 0.9742, 0.4979], ["O", 0.5003, 0.7803, 0.6409], ["O", 0.0086, 0.8184, 0.9408], ["O", 0.2051, 0.3363, 0.7053], ["Hf", 0.5889, 0.9827, 0.8073], ["O", 0.4688, 0.4997, 0.6472], ["Dy", 0.158, 0.3342, 0.6355], ["O", 0.4618, 0.3072, 0.9487], ["Dy", 0.8067, 0.8167, 0.5468], ["O", 0.2533, 0.9281, 0.802], ["Dy", 0.4551, 0.7686, 0.5105], ["O", 0.6442, 0.7188, 0.7117], ["O", 0.8527, 0.8645, 0.4746], ["Dy", 0.2765, 0.4439, 0.5302], ["Hf", 0.1676, 0.8991, 0.7465], ["O", 0.6978, 0.9011, 0.9381], ["O", 0.7966, 0.5547, 0.5848], ["O", 0.5023, 0.2816, 0.7034], ["O", 0.9782, 0.6006, 0.8855], ["Dy", 0.8329, 0.8143, 0.8974], ["Dy", 0.3544, 0.6537, 0.6233], ["O", 0.0624, 0.2485, 0.9375], ["Dy", 0.8256, 0.8522, 0.7096], ["O", 0.5211, 0.116, 0.5795], ["Dy", 0.9439, 0.5355, 0.5331], ["O", 0.7166, 0.8667, 0.8357], ["O", 0.3881, 0.274, 0.8671], ["O", 0.5125, 0.8024, 0.7908], ["O", 0.1801, 0.0803, 0.7205], ["O", 0.4779, 0.5938, 0.8453], ["O", 0.6637, 0.1465, 0.8278], ["O", 0.7934, 0.3051, 0.7418], ["O", 0.2588, 0.7703, 0.4948], ["O", 0.4602, 0.0576, 0.7624], ["Dy", 0.1618, 0.626, 0.9089], ["O", 0.0257, 0.9132, 0.6438], ["Dy", 0.0579, 0.1959, 0.5428], ["Dy", 0.9837, 0.2285, 0.7305], ["Hf", 0.6549, 0.6741, 0.8131], ["O", 0.7664, 0.0035, 0.5673], ["O", 0.6571, 0.1616, 0.4741], ["O", 0.5644, 0.0069, 0.6765]]}, "structure_after_r2scan": {"lattice_angstrom": [[10.9, 0.0, 0.0], [0.0, 10.9, 0.0], [0.0, 0.0, 30.6]], "sites_fractional": [["Ga", 0.9689, 0.9795, 0.4536], ["Ga", 0.2808, 0.2812, 0.4469], ["Ga", 0.9941, 0.477, 0.4381], ["Ga", 0.1886, 0.7048, 0.4475], ["Ga", 0.5451, 0.0501, 0.4523], ["Ga", 0.767, 0.2732, 0.4435], ["Ga", 0.4775, 0.5194, 0.4432], ["Ga", 0.7699, 0.7445, 0.4507], ["P", 0.1328, 0.365, 0.3985], ["P", 0.3881, 0.1327, 0.4054], ["P", 0.1098, 0.8722, 0.4059], ["P", 0.3516, 0.6336, 0.3993], ["P", 0.624, 0.3929, 0.404], ["P", 0.8776, 0.1255, 0.4037], ["P", 0.6276, 0.875, 0.4092], ["P", 0.8756, 0.6213, 0.3998], ["Ga", 0.0, 0.2442, 0.3558], ["Ga", 0.2512, 0.9992, 0.3604], ["Ga", 0.9991, 0.7508, 0.3558], ["Ga", 0.2476, 0.4986, 0.354], ["Ga", 0.5044, 0.2561, 0.3575], ["Ga", 0.7485, 0.9971, 0.3588], ["Ga", 0.4982, 0.7564, 0.3592], ["Ga", 0.7484, 0.5022, 0.3552], ["P", 0.125, 0.125, 0.3117], ["P", 0.375, 0.375, 0.3117], ["P", 0.125, 0.625, 0.3117], ["P", 0.375, 0.875, 0.3117], ["P", 0.625, 0.125, 0.3117], ["P", 0.875, 0.375, 0.3117], ["P", 0.625, 0.625, 0.3117], ["P", 0.875, 0.875, 0.3117], ["Ga", 0.0, 0.0, 0.2672], ["Ga", 0.25, 0.25, 0.2672], ["Ga", 0.0, 0.5, 0.2672], ["Ga", 0.25, 0.75, 0.2672], ["Ga", 0.5, 0.0, 0.2672], ["Ga", 0.75, 0.25, 0.2672], ["Ga", 0.5, 0.5, 0.2672], ["Ga", 0.75, 0.75, 0.2672], ["P", 0.125, 0.375, 0.2226], ["P", 0.375, 0.125, 0.2226], ["P", 0.125, 0.875, 0.2226], ["P", 0.375, 0.625, 0.2226], ["P", 0.625, 0.375, 0.2226], ["P", 0.875, 0.125, 0.2226], ["P", 0.625, 0.875, 0.2226], ["P", 0.875, 0.625, 0.2226], ["Ga", 0.0, 0.25, 0.1781], ["Ga", 0.25, 0.0, 0.1781], ["Ga", 0.0, 0.75, 0.1781], ["Ga", 0.25, 0.5, 0.1781], ["Ga", 0.5, 0.25, 0.1781], ["Ga", 0.75, 0.0, 0.1781], ["Ga", 0.5, 0.75, 0.1781], ["Ga", 0.75, 0.5, 0.1781], ["P", 0.125, 0.125, 0.1336], ["P", 0.375, 0.375, 0.1336], ["P", 0.125, 0.625, 0.1336], ["P", 0.375, 0.875, 0.1336], ["P", 0.625, 0.125, 0.1336], ["P", 0.875, 0.375, 0.1336], ["P", 0.625, 0.625, 0.1336], ["P", 0.875, 0.875, 0.1336], ["Ga", 0.996, 0.0046, 0.0858], ["Ga", 0.2491, 0.2512, 0.0883], ["Ga", 0.0014, 0.502, 0.0862], ["Ga", 0.2518, 0.7481, 0.0878], ["Ga", 0.5018, 0.996, 0.0883], ["Ga", 0.7583, 0.2401, 0.0878], ["Ga", 0.503, 0.4948, 0.0896], ["Ga", 0.7529, 0.7501, 0.088], ["P", 0.1246, 0.3693, 0.041], ["P", 0.3795, 0.1298, 0.0451], ["P", 0.1284, 0.8811, 0.0437], ["P", 0.3771, 0.6131, 0.0444], ["P", 0.6274, 0.3643, 0.0474], ["P", 0.874, 0.1223, 0.035], ["P", 0.6272, 0.8715, 0.0439], ["P", 0.8789, 0.6335, 0.041], ["Ga", 0.9833, 0.2764, 0.9901], ["Ga", 0.2723, 0.9905, 0.0015], ["Ga", 0.0246, 0.7499, 0.996], ["Ga", 0.2418, 0.5053, 0.9975], ["Ga", 0.5246, 0.2292, 0.9995], ["Ga", 0.7257, 0.0001, 0.991], ["Ga", 0.4926, 0.7481, 0.0021], ["Ga", 0.7587, 0.4828, 0.0061], ["O", 0.8553, 0.2609, 0.5669], ["O", 0.8577, 0.6884, 0.6876], ["O", 0.3213, 0.333, 0.5805], ["Dy", 0.3133, 0.7178, 0.8169], ["O", 0.9569, 0.3033, 0.6524], ["Dy", 0.2603, 0.2391, 0.9248], ["O", 0.2809, 0.4732, 0.9381], ["O", 0.0795, 0.4246, 0.5594], ["O", 0.9982, 0.8143, 0.8425], ["O", 0.9283, 0.0233, 0.8776], ["Dy", 0.9983, 0.7293, 0.6344], ["O", 0.7211, 0.9782, 0.7611], ["O", 0.471, 0.0119, 0.8651], ["O", 0.6876, 0.2181, 0.64], ["O", 0.5154, 0.6377, 0.4844], ["Dy", 0.6724, 0.6758, 0.65], ["O", 0.1929, 0.552, 0.8418], ["O", 0.3763, 0.4079, 0.4725], ["O", 0.9777, 0.7409, 0.5603], ["O", 0.1735, 0.1311, 0.8667], ["O", 0.3046, 0.1754, 0.6489], ["O", 0.3035, 0.2673, 0.7792], ["O", 0.2605, 0.0313, 0.9417], ["Dy", 0.3444, 0.4295, 0.8223], ["O", 0.8815, 0.3729, 0.8509], ["O", 0.637, 0.3722, 0.8816], ["O", 0.0939, 0.1451, 0.5927], ["Dy", 0.9984, 0.6233, 0.8161], ["Dy", 0.9884, 0.2059, 0.8653], ["Dy", 0.1665, 0.5345, 0.7236], ["Dy", 0.3408, 0.134, 0.5487], ["Dy", 0.1299, 0.8755, 0.5447], ["O", 0.6003, 0.7843, 0.5601], ["Dy", 0.4871, 0.8559, 0.7179], ["O", 0.6255, 0.4946, 0.7844], ["Dy", 0.4801, 0.3127, 0.6283], ["O", 0.1278, 0.6219, 0.9823], ["O", 0.611, 0.3888, 0.5737], ["Dy", 0.606, 0.5783, 0.5449], ["Dy", 0.5619, 0.1921, 0.8967], ["O", 0.0886, 0.5791, 0.4764], ["O", 0.1515, 0.7059, 0.7673], ["O", 0.7694, 0.6509, 0.5029], ["O", 0.2625, 0.7857, 0.8855], ["Hf", 0.3066, 0.21, 0.7162], ["Dy", 0.8851, 0.9658, 0.808], ["Dy", 0.5092, 0.4938, 0.7203], ["Dy", 0.5062, 0.515, 0.9188], ["Dy", 0.8032, 0.5385, 0.7346], ["O", 0.0356, 0.0306, 0.5064], ["Dy", 0.4141, 0.8774, 0.9183], ["O", 0.3466, 0.539, 0.7607], ["O", 0.2812, 0.8438, 0.6987], ["O", 0.4868, 0.7048, 0.9433], ["Dy", 0.5891, 0.9539, 0.6134], ["O", 0.7002, 0.6339, 0.8788], ["O", 0.3843, 0.6181, 0.563], ["Dy", 0.3261, 0.1059, 0.8206], ["O", 0.9918, 0.4799, 0.753], ["O", 0.1385, 0.5827, 0.6551], ["O", 0.8081, 0.6539, 0.7928], ["Dy", 0.6633, 0.1617, 0.7105], ["O", 0.9552, 0.1573, 0.7954], ["O", 0.6845, 0.4821, 0.6747], ["Dy", 0.788, 0.3887, 0.6232], ["O", 0.8582, 0.1047, 0.6957], ["O", 0.9788, 0.8992, 0.7486], ["O", 0.7711, 0.8413, 0.6264], ["Dy", 0.7228, 0.3283, 0.8142], ["Dy", 0.8951, 0.1152, 0.6248], ["Dy", 0.1104, 0.9363, 0.8891], ["O", 0.1753, 0.8046, 0.6117], ["O", 0.3924, 0.8805, 0.9886], ["Dy", 0.1974, 0.9858, 0.6463], ["O", 0.6191, 0.1183, 0.9663], ["Dy", 0.6714, 0.1973, 0.5492], ["O", 0.3057, 0.951, 0.5677], ["O", 0.897, 0.3698, 0.4751], ["O", 0.8693, 0.3905, 0.9724], ["Dy", 0.8087, 0.4757, 0.9073], ["O", 0.2163, 0.2476, 0.5015], ["O", 0.6663, 0.5264, 0.9595], ["O", 0.4637, 0.0051, 0.5018], ["O", 0.4903, 0.7902, 0.644], ["O", 0.0263, 0.809, 0.9384], ["O", 0.1757, 0.3331, 0.7027], ["Hf", 0.5918, 0.9765, 0.8102], ["O", 0.4127, 0.5025, 0.657], ["Dy", 0.1494, 0.3275, 0.6282], ["O", 0.4518, 0.2928, 0.9504], ["Dy", 0.7942, 0.8354, 0.5507], ["O", 0.2384, 0.921, 0.805], ["Dy", 0.4282, 0.8066, 0.5206], ["O", 0.5984, 0.6857, 0.7173], ["O", 0.8548, 0.8727, 0.4779], ["Dy", 0.2693, 0.4641, 0.5326], ["Hf", 0.1583, 0.8885, 0.7486], ["O", 0.7558, 0.8922, 0.9487], ["O", 0.7918, 0.5759, 0.5887], ["O", 0.4842, 0.2812, 0.7041], ["O", 0.9575, 0.6034, 0.8893], ["Dy", 0.8377, 0.7966, 0.8968], ["Dy", 0.3266, 0.6724, 0.6308], ["O", 0.0599, 0.2505, 0.937], ["Dy", 0.8277, 0.903, 0.7011], ["O", 0.5085, 0.1358, 0.5851], ["Dy", 0.9345, 0.5578, 0.5341], ["O", 0.7139, 0.8595, 0.84], ["O", 0.3858, 0.2672, 0.8664], ["O", 0.504, 0.7969, 0.7962], ["O", 0.189, 0.0648, 0.7199], ["O", 0.46, 0.587, 0.8485], ["O", 0.6584, 0.1443, 0.8312], ["O", 0.7782, 0.316, 0.7433], ["O", 0.239, 0.7751, 0.4988], ["O", 0.4655, 0.0396, 0.764], ["Dy", 0.1473, 0.6266, 0.911], ["O", 0.0003, 0.9359, 0.6507], ["Dy", 0.0245, 0.2295, 0.5294], ["Dy", 0.9663, 0.2522, 0.7318], ["Hf", 0.6351, 0.6638, 0.82], ["O", 0.7537, 0.0251, 0.5715], ["O", 0.6593, 0.1705, 0.4762], ["O", 0.6157, 0.9781, 0.6825]]}, "definitions": "The barrier for holes is the channel's valence edge less the insulator's, and that for electrons is the insulator's conduction edge less the channel's. By our own rule, the glass's valence edge passes over one filled level for every 20 anions, which in oxides usually puts it 0.2 to 0.7 eV under the highest, and with nitrogen can put it further. Its conduction edge passes over up to as many empty levels that are spread over fewer than ten atoms.", "run_times": ["r²SCAN and HSE06 on the channel's crystal in our DFT code (8 atoms): 15 s on 16 vCPUs (AMD EPYC).", "melt, quench and vibrations of the glass with PET-MAD, 6 runs (97 atoms): 1,335 to 1,439 s each on 4 vCPUs (AMD EPYC).", "r²SCAN relaxation of the glass in our DFT code, 6 runs (97 atoms): 155 to 1,156 s each on 16 vCPUs (AMD EPYC, Intel Xeon).", "levels of the glass in our DFT code, once with HSE06 and twice with dielectric-dependent PBE0, 6 runs (97 atoms): 269 to 826 s each on 16 vCPUs (AMD EPYC, Intel Xeon).", "melt and quench of the insulator on the channel with PET-MAD, 10 runs (212 atoms): 507 to 1,205 s each on 16 vCPUs (AMD EPYC, Intel Xeon).", "r²SCAN relaxation of the stack in our DFT code, 10 runs (212 atoms): 209 to 507 s each on 16 vCPUs (AMD EPYC, Intel Xeon)."]}